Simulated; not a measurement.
{"series": "Ir in elemental metals, on the host's site", "what_changes": "the host", "about": "These values are gathered from the members' own records, and the series may have further members that aren't given here. A pair of members is compared in the methods that have both. The methods disagree on it if two put it in opposite orders, each by more than any stated margin, and it's otherwise too close to tell if one is within that margin. Signs are counted likewise. A percentage is null where the mean size is within the margin. Agreement between methods doesn't show that they're right.", "quantities": [{"quantity": "the solution energy from the guest's element, with the replaced atom going to its own pure element, in eV", "methods_and_checks": [{"for": ["Al", "Ti", "Cu", "Zr", "Nb", "Mo", "Ru", "Rh", "Ag", "Hf", "Ta", "β-Ta", "W", "β-W", "Re", "Os", "Au"], "about": "Calculated in the DFT code at 0 K, at r²SCAN's structures, which began from a learned potential's search. The other methods are single points. These solution energies haven't been checked against measurements."}, {"for": ["V", "Co", "fcc Co", "Ni", "Pd", "Pt"], "about": "The other methods are single points. These solution energies haven't been checked against measurements."}], "members": [{"member": "Al", "r²SCAN": -2.06, "PBEsol": -1.79, "RPBE": -1.82, "optB86b-vdW": -1.78}, {"member": "Ti", "r²SCAN": -1.3, "PBEsol": -1.17, "RPBE": -1.15, "optB86b-vdW": -1.24}, {"member": "V"}, {"member": "Co"}, {"member": "fcc Co"}, {"member": "Ni"}, {"member": "Cu", "r²SCAN": 0.27, "PBEsol": 0.37, "RPBE": 0.33, "optB86b-vdW": 0.34}, {"member": "Zr", "r²SCAN": -0.73, "PBEsol": -0.59, "RPBE": -0.67, "optB86b-vdW": -0.69}, {"member": "Nb", "r²SCAN": -1.96, "PBEsol": -1.78, "RPBE": -1.75, "optB86b-vdW": -1.8}, {"member": "Mo", "r²SCAN": 0.33, "PBEsol": 0.34, "RPBE": 0.32, "optB86b-vdW": 0.28}, {"member": "Ru", "r²SCAN": -0.26, "PBEsol": -0.25, "RPBE": -0.25, "optB86b-vdW": -0.25}, {"member": "Rh", "r²SCAN": -0.09, "PBEsol": -0.09, "RPBE": -0.07, "optB86b-vdW": -0.09}, {"member": "Pd"}, {"member": "Ag", "r²SCAN": 1.31, "PBEsol": 1.26, "RPBE": 1.34, "optB86b-vdW": 1.25}, {"member": "Hf", "r²SCAN": -0.76, "PBEsol": -0.63, "RPBE": -0.69, "optB86b-vdW": -0.72}, {"member": "Ta", "r²SCAN": -2.04, "PBEsol": -1.77, "RPBE": -1.8, "optB86b-vdW": -1.78}, {"member": "β-Ta", "r²SCAN": -2.07, "PBEsol": -1.92, "RPBE": -1.89, "optB86b-vdW": -1.92}, {"member": "W", "r²SCAN": 0.81, "PBEsol": 0.8, "RPBE": 0.75, "optB86b-vdW": 0.76}, {"member": "β-W", "r²SCAN": -0.54, "PBEsol": -0.54, "RPBE": -0.49, "optB86b-vdW": -0.51}, {"member": "Re", "r²SCAN": -0.89, "PBEsol": -0.81, "RPBE": -0.79, "optB86b-vdW": -0.78}, {"member": "Os", "r²SCAN": -0.03, "PBEsol": -0.04, "RPBE": -0.03, "optB86b-vdW": -0.03}, {"member": "Pt"}, {"member": "Au", "r²SCAN": 1.28, "PBEsol": 1.18, "RPBE": 1.23, "optB86b-vdW": 1.17}]}, {"quantity": "the migration barrier of the guest and a vacancy as a pair, along the easiest direction, in eV", "methods_and_checks": [{"for": ["Al", "Ti", "Cu", "Zr", "Nb", "Mo", "Ru", "Rh", "Ag", "Hf", "Ta", "W", "β-W", "Re", "Os", "Au"], "about": "Calculated in the DFT code at 0 K, at r²SCAN's structures, which began from a learned potential's search. The other methods are single points. In metals, solutes' activation energies by vacancies were on average 6% off the measured ones, and their differences 74%. That misses our mark for the differences."}, {"for": ["V", "Co", "fcc Co", "Ni", "Pd", "Pt"], "about": "The other methods are single points. In metals, solutes' activation energies by vacancies were on average 6% off the measured ones, and their differences 74%. That misses our mark for the differences."}], "members": [{"member": "Al", "r²SCAN": 1.79, "PBEsol": 1.6, "RPBE": 1.44, "optB86b-vdW": 1.45}, {"member": "Ti", "note": "Its own record lists a doubt.", "r²SCAN": 1.01, "PBEsol": 0.95, "RPBE": 0.88, "optB86b-vdW": 0.9}, {"member": "V"}, {"member": "Co"}, {"member": "fcc Co"}, {"member": "Ni"}, {"member": "Cu", "r²SCAN": 1.53, "PBEsol": 1.54, "RPBE": 1.4, "optB86b-vdW": 1.41}, {"member": "Zr", "r²SCAN": 1.02, "PBEsol": 1.08, "RPBE": 0.86, "optB86b-vdW": 1.01}, {"member": "Nb", "r²SCAN": 2.02, "PBEsol": 1.95, "RPBE": 1.79, "optB86b-vdW": 1.87}, {"member": "Mo", "r²SCAN": 1.3, "PBEsol": 1.14, "RPBE": 1.13, "optB86b-vdW": 1.1}, {"member": "Ru", "r²SCAN": 2.56, "PBEsol": 2.64, "RPBE": 2.35, "optB86b-vdW": 2.5}, {"member": "Rh", "r²SCAN": 2.29, "PBEsol": 2.48, "RPBE": 2.11, "optB86b-vdW": 2.27}, {"member": "Pd"}, {"member": "Ag", "r²SCAN": 1.49, "PBEsol": 1.53, "RPBE": 1.4, "optB86b-vdW": 1.46}, {"member": "Hf", "r²SCAN": 1.0, "PBEsol": 0.98, "RPBE": 0.87, "optB86b-vdW": 0.93}, {"member": "Ta", "r²SCAN": 2.2, "PBEsol": 2.07, "RPBE": 1.94, "optB86b-vdW": 1.99}, {"member": "W", "r²SCAN": 1.82, "PBEsol": 1.67, "RPBE": 1.61, "optB86b-vdW": 1.64}, {"member": "β-W", "r²SCAN": 3.61, "PBEsol": 3.4, "RPBE": 3.34, "optB86b-vdW": 3.31}, {"member": "Re", "r²SCAN": 2.45, "PBEsol": 2.49, "RPBE": 2.26, "optB86b-vdW": 2.35}, {"member": "Os", "r²SCAN": 3.25, "PBEsol": 3.29, "RPBE": 3.02, "optB86b-vdW": 3.11}, {"member": "Pt"}, {"member": "Au", "r²SCAN": 1.51, "PBEsol": 1.72, "RPBE": 1.45, "optB86b-vdW": 1.55}]}, {"quantity": "the activation energy with equilibrium vacancies, in eV", "methods_and_checks": [{"for": ["Al", "Ti", "Cu", "Zr", "Nb", "Mo", "Ru", "Rh", "Ag", "Hf", "Ta", "W", "β-W", "Re", "Os", "Au"], "about": "Calculated in the DFT code at 0 K, at r²SCAN's structures, which began from a learned potential's search. The other methods are single points. In metals, solutes' activation energies by vacancies were on average 6% off the measured ones, and their differences 74%. That misses our mark for the differences."}, {"for": ["V", "Co", "fcc Co", "Ni", "Pd", "Pt"], "about": "The other methods are single points. In metals, solutes' activation energies by vacancies were on average 6% off the measured ones, and their differences 74%. That misses our mark for the differences."}], "members": [{"member": "Al", "r²SCAN": 2.45, "PBEsol": 2.25, "RPBE": 1.95, "optB86b-vdW": 1.94}, {"member": "Ti", "note": "Its own record lists a doubt.", "r²SCAN": 2.99, "PBEsol": 2.85, "RPBE": 2.69, "optB86b-vdW": 2.78}, {"member": "V"}, {"member": "Co"}, {"member": "fcc Co"}, {"member": "Ni"}, {"member": "Cu", "r²SCAN": 2.65, "PBEsol": 2.77, "RPBE": 2.32, "optB86b-vdW": 2.52}, {"member": "Zr", "r²SCAN": 3.07, "PBEsol": 2.94, "RPBE": 2.72, "optB86b-vdW": 2.89}, {"member": "Nb", "r²SCAN": 4.52, "PBEsol": 4.57, "RPBE": 4.15, "optB86b-vdW": 4.43}, {"member": "Mo", "r²SCAN": 3.79, "PBEsol": 3.59, "RPBE": 3.37, "optB86b-vdW": 3.49}, {"member": "Ru", "r²SCAN": 5.27, "PBEsol": 5.57, "RPBE": 4.91, "optB86b-vdW": 5.33}, {"member": "Rh", "r²SCAN": 4.1, "PBEsol": 4.61, "RPBE": 3.83, "optB86b-vdW": 4.28}, {"member": "Pd"}, {"member": "Ag", "r²SCAN": 2.29, "PBEsol": 2.5, "RPBE": 2.02, "optB86b-vdW": 2.38}, {"member": "Hf", "r²SCAN": 3.31, "PBEsol": 3.15, "RPBE": 2.93, "optB86b-vdW": 3.08}, {"member": "Ta", "r²SCAN": 5.02, "PBEsol": 5.02, "RPBE": 4.57, "optB86b-vdW": 4.86}, {"member": "W", "r²SCAN": 4.67, "PBEsol": 4.36, "RPBE": 4.15, "optB86b-vdW": 4.22}, {"member": "β-W", "r²SCAN": 7.01, "PBEsol": 6.85, "RPBE": 6.49, "optB86b-vdW": 6.62}, {"member": "Re", "r²SCAN": 5.67, "PBEsol": 5.94, "RPBE": 5.35, "optB86b-vdW": 5.63}, {"member": "Os", "r²SCAN": 6.33, "PBEsol": 6.58, "RPBE": 5.91, "optB86b-vdW": 6.24}, {"member": "Pt"}, {"member": "Au", "r²SCAN": 1.91, "PBEsol": 2.37, "RPBE": 1.7, "optB86b-vdW": 2.14}]}, {"quantity": "the binding energy of the lowest pair of the guest and a vacancy, positive where they attract, in eV", "methods_and_checks": [{"for": ["Al", "Ti", "Cu", "Zr", "Nb", "Mo", "Ru", "Rh", "Ag", "Hf", "Ta", "W", "β-W", "Re", "Os", "Au"], "about": "Calculated in the DFT code at 0 K, at r²SCAN's structures, which began from a learned potential's search. The other methods are single points. In metals, solutes' activation energies by vacancies were on average 6% off the measured ones, and their differences 74%. That misses our mark for the differences."}, {"for": ["V", "Co", "fcc Co", "Ni", "Pd", "Pt"], "about": "The other methods are single points. In metals, solutes' activation energies by vacancies were on average 6% off the measured ones, and their differences 74%. That misses our mark for the differences."}], "members": [{"member": "Al", "r²SCAN": 0.08, "PBEsol": 0.04, "RPBE": 0.03, "optB86b-vdW": 0.02}, {"member": "Ti", "note": "Its own record lists a doubt.", "r²SCAN": 0.36, "PBEsol": 0.31, "RPBE": 0.28, "optB86b-vdW": 0.3}, {"member": "V"}, {"member": "Co"}, {"member": "fcc Co"}, {"member": "Ni"}, {"member": "Cu", "r²SCAN": 0.04, "PBEsol": 0.03, "RPBE": 0.04, "optB86b-vdW": 0.03}, {"member": "Zr", "r²SCAN": 0.24, "PBEsol": 0.31, "RPBE": 0.19, "optB86b-vdW": 0.29}, {"member": "Nb", "r²SCAN": 0.28, "PBEsol": 0.24, "RPBE": 0.25, "optB86b-vdW": 0.24}, {"member": "Mo", "r²SCAN": 0.61, "PBEsol": 0.53, "RPBE": 0.54, "optB86b-vdW": 0.51}, {"member": "Ru", "r²SCAN": 0.11, "PBEsol": 0.1, "RPBE": 0.09, "optB86b-vdW": 0.1}, {"member": "Rh", "r²SCAN": 0.03, "PBEsol": 0.04, "RPBE": 0.03, "optB86b-vdW": 0.03}, {"member": "Pd"}, {"member": "Ag", "r²SCAN": 0.04, "PBEsol": 0.03, "RPBE": 0.02, "optB86b-vdW": 0.03}, {"member": "Hf", "r²SCAN": 0.21, "PBEsol": 0.18, "RPBE": 0.18, "optB86b-vdW": 0.17}, {"member": "Ta", "r²SCAN": 0.35, "PBEsol": 0.32, "RPBE": 0.32, "optB86b-vdW": 0.32}, {"member": "W", "r²SCAN": 0.76, "PBEsol": 0.72, "RPBE": 0.7, "optB86b-vdW": 0.7}, {"member": "β-W", "r²SCAN": 0.37, "PBEsol": 0.3, "RPBE": 0.33, "optB86b-vdW": 0.3}, {"member": "Re", "r²SCAN": 0.04, "PBEsol": 0.05, "RPBE": 0.04, "optB86b-vdW": 0.05}, {"member": "Os", "r²SCAN": 0.19, "PBEsol": 0.18, "RPBE": 0.18, "optB86b-vdW": 0.18}, {"member": "Pt"}, {"member": "Au", "r²SCAN": 0.04, "PBEsol": 0.01, "RPBE": 0.03, "optB86b-vdW": 0.02}]}]}